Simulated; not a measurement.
{"formula": "MgGa2SiAs4", "space_group": "I-42m", "property": "point defect", "of": {"defect": "C on As's site"}, "method": {"name": "DD-RSH-CAM supercell at one k-point, with the atoms held where r²SCAN left them after a search in PBEsol, and corrected for its size", "program": "VASP 6.6.1, with our DFT code for the band gap and the permittivities, and pydefect 0.10.1 for the correction", "known_error": "Four deep acceptors' levels were 0.4 to 1.2 eV deeper than measured."}, "notes": ["Charges from +1 to −1 were calculated, in a supercell of 48 atoms whose images lie 10.7 Å apart. There, at one mean-value k-point, away from Γ, VASP relaxed ten defect structures with PBEsol, and then, with r²SCAN, the best at each charge that the defect held. A relaxation stops, often at its first step in the second functional, once it is predicted to gain under 4 meV more in the first or 8 meV in the second, and that gain is counted. One that runs out of steps may have up to 50 meV left. The size correction (after Kumagai and Oba) uses a static permittivity of 12.5.", "Only the nearest neighbours are listed, so longer bonds may be left out.", "The remaining notes are on the crystal's structure and ground state.", "The gap in r²SCAN is typically 20 to 30% too narrow, by our tests."], "caution": "Some of these results are doubtful; see the notes after them.", "structure": {"cell": {"a": 5.769, "c": 11.111}, "sites": [["Mg", "2a", 0, 0, 0], ["Ga", "4d", 0, 0.5, 0.25], ["Si", "2b", 0, 0, 0.5], ["As", "8i", 0.2341, 0.2341, 0.3751]], "relaxed_in": "r²SCAN", "starting_structure": "a calculated one from the Alexandria database"}, "values": {"host_band_gap_eV": 1.71, "stable_charges": [0, -1], "further_charges_may_be_stable": true, "transition_levels": [{"charges": "0/-1", "above_valence_band_eV": null, "below_conduction_band_eV": null}]}, "ground_state": {"method": "r²SCAN", "program": "our DFT code", "energy_above_hull_meV_per_atom": 14, "magnetic_order": "none"}, "notes_on_the_results": {"notes": ["VASP then ran DD-RSH-CAM on two of the defect's structures and on the perfect cell, with the atoms held. Those are the states that were stable in r²SCAN or might become so, and the hybrid hasn't tested any other charge. The valence-band top is the perfect cell's highest level, moved by r²SCAN's step from its k-point to the true top, and the gap of 1.7 eV is DD-RSH-CAM's by our DFT code. DD-RSH-CAM's share of exact exchange falls from 100% at short range to 10% at long range, which is the inverse of the crystal's electronic permittivity, and is half way between at 0.4 Å.", "A carrier is widely spread in the hybrid. In so small a cell its exchange with itself and the size correction then make its level too deep, so that isn't settled. In our tests such acceptors came out 0.15 to 0.35 eV deeper than measured.", "As the Fermi level rises through the gap, the defect's charge goes from 0 to −1. (0/−1) isn't settled, and came out 0.12 eV above the valence-band top and 1.59 eV below the conduction-band bottom. No positive state was found to be stable in the gap (but no starting structure put a second hole into the first one's distortion).", "Counting from the valence-band top, the study from r²SCAN's energies, in HSE06's gap of 1.6 eV, has (0/−1) at 0.10 eV. That puts (0/−1) 1.45 eV below HSE06's conduction-band bottom. That study's energy at a charge of 0 isn't plain r²SCAN's, whose self-interaction tends to spread a carrier. The trapped hole's energy is taken from its orbital, as calculated in the same structure without that carrier.", "At a charge of −1, it has 1 Si at 1.87 Å, 2 Ga at 2.06 Å and 1 Mg at 2.21 Å, where As had 1 Si at 2.36 Å, 2 Ga at 2.47 Å and 1 Mg at 2.58 Å. At a charge of 0, with one unpaired electron and 60% of the atoms' spin on two As, it has 1 Si at 1.81 Å, 2 Ga at 2.05 Å and 1 Mg at 2.21 Å, where As had 1 Si at 2.36 Å, 2 Ga at 2.47 Å and 1 Mg at 2.58 Å.", "At a charge of 0 a carrier has a wide orbital, which in so small a cell gains up to 0.18 eV too much by exchange with itself, so it may be bound that much less."]}, "run_times": {"this_property": ["Our DFT code, r²SCAN DFPT permittivity and Born charges with their ground state (8 atoms, 147 k-points, 8×8×8 k-mesh for the density and further k-points of its own for the field's response): 35 s on 16 vCPUs (AMD EPYC).", "Our DFT code, RPA@r²SCAN dielectric matrix at one q-point with its ground state (8 atoms, 4 k-points, 771 empty bands, 150 eV screening cutoff): 13 s on 16 vCPUs (AMD EPYC).", "Our DFT code, DD-RSH-CAM single point (8 atoms, 75 k-points): 37 s on 16 vCPUs (AMD EPYC).", "Our DFT code, DD-RSH-CAM's screened stand-in single point with band energies (8 atoms, 75 k-points, bands at 2 k-points): 58 s on 16 vCPUs (AMD EPYC).", "Our DFT code, r²SCAN single point (8 atoms, 75 k-points): 7 s on 4 vCPUs (AMD EPYC).", "Our DFT code, HSE06 single point with band energies (8 atoms, 75 k-points, bands at 2 k-points): 46 s on 16 vCPUs (AMD EPYC).", "Our DFT code, r²SCAN single point with band energies (8 atoms, 5×5×5 k-mesh, bands at 4 k-points): 8 s on 4 vCPUs (AMD EPYC).", "Our DFT code, r²SCAN DFPT Γ-point phonons, permittivity and Born charges with their ground state (8 atoms, 147 k-points, 8×8×8 k-mesh for the density and further k-points of its own for the field's response): 46 s on 16 vCPUs (AMD EPYC).", "pydefect, finite-size charge corrections, 14 runs: 2 s each on 4 vCPUs (AMD EPYC), summing to 28 s.", "Its runs, timed or not, include those on the perfect crystal, and the semilocal search for the defect's structures."]}}